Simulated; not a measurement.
{"formula": "Hf4NiSi", "space_group": "I422", "property": "orbital make-up of the electronic states", "method": {"name": "r²SCAN, with Löwdin's projections of the states", "program": "our DFT code", "known_error": "In our tests on 61 crystals, our DFT code and VASP agreed within 0.05 eV on a centre and 1 point on a share nine times in ten, but another choice of orbitals often changes a share by 10 to 60% of itself, and typically moves a centre by 0.1 eV, or by 0.3 for an early metal's d and 0.7 for a metal's p."}, "notes": ["Our DFT code projects the states on free atoms' orbitals, made orthogonal by Löwdin's method, and our own script averages over energy, so counts and shares are approximate.", "A shell's centre is the mean energy of the middle 80% of its filled states, over all its element's atoms, and its marks are the means around their 10% and 90% points. Its count includes its share of the bonds, so a formally empty shell has one too.", "Energies are from the Fermi level, and states are counted down to −12 eV, or −17 for Hf 5d and Si 3p. A shell may have gaps between its marks, so its centre is a mean and needn't be a level. Weight in a distant band can pull a mark far out, and the centre too.", "Densities of states are of both spins, and are converged to about 5%, except beside narrow peaks and in dips. Those at the Fermi level are averaged over about 0.1 eV, so beside a steep edge they take in its tail.", "The rest of the states lies in shells that aren't named, such as most elements' outer s, or in no orbital, as between the atoms. Most metals' empty p shells aren't projected on, so their neighbours' counts and shares take in part of that weight.", "These states are calculated without spin–orbit coupling, which would split Hf 5d."], "caution": "The crystal's structure or ground state is in some doubt; see the notes after the results.", "values": {"filled_shells": {"Hf 5d": {"electrons_per_atom": 3.1, "centre_eV": -1.75, "lower_mark_eV": -4.6, "upper_mark_eV": -0.3}, "Ni 3d": {"electrons_per_atom": 8.8, "centre_eV": -2.36, "lower_mark_eV": -3.3, "upper_mark_eV": -1.0}, "Si 3p": {"electrons_per_atom": 3.1, "centre_eV": -3.23, "lower_mark_eV": -5.4, "upper_mark_eV": -1.1}}, "states_at_the_fermi_level_per_eV_per_atom": 0.98, "mean_states_per_eV_per_atom_in_ranges_from_the_fermi_level": {"−1.5 to 0 eV": 1.06, "−0.3 to 0 eV": 0.86, "0 to 0.3 eV": 1.11, "0 to 1.5 eV": 0.7}, "shares_at_the_fermi_level_percent": {"Hf 5d": 75, "Ni 3d": 10, "Si 3p": 4, "the rest": 11}, "states_at_the_fermi_level_per_eV_per_atom_of_its_element": {"Hf 5d": 1.11, "Ni 3d": 0.56, "Si 3p": 0.24}}, "structure": {"cell": {"a": 6.413, "c": 5.326}, "sites": [["Hf", "8j", 0.1613, 0.6613, 0.25], ["Ni", "2a", 0, 0, 0], ["Si", "2b", 0, 0, 0.5]], "relaxed_in": "r²SCAN", "starting_structure": "a calculated one from the Alexandria database"}, "ground_state": {"method": "r²SCAN", "program": "our DFT code", "energy_above_hull_meV_per_atom": 54, "magnetic_order": "none"}, "notes_on_the_results": {"notes": ["Within 1.5 eV of the Fermi level the density of states, per eV and atom and averaged over about 0.1 eV, is highest (1.42) at −0.75 eV. It stays above half of that from −1.73 to +0.58 eV, which reaches beyond those 1.5 eV. Within 1.5 eV of the Fermi level it is lowest (0.37) at +0.85 eV.", "The remaining notes are on the crystal's structure and ground state.", "Another structure of this formula, one from Alexandria in space group P4/mcc, lies 14 meV per atom below the crystal."]}, "run_times": {"this_property": ["Our DFT code, r²SCAN single point with density of states (6 atoms, 9×9×9 k-mesh, 16×16×16 k-mesh for the density of states): 29 s on 16 vCPUs (AMD EPYC)."]}}